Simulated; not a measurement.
{"subject": "Segregation of S in place of Cu to the metastable form of the coincidence interface of Al-terminated θ-CuAl2(001) with Ta-terminated WC-type TaN(0001)", "series": ["Guests in place of Cu at the metastable form of the coincidence interface of Al-terminated θ-CuAl2(001) with Ta-terminated WC-type TaN(0001), in which the guest changes", "S in place of Cu at the interfaces of CuAl2 (θ phase), in which the other material or the faces that meet changes"], "method": "Plane-wave PAW r²SCAN, at a cutoff of 510 eV, with no spin–orbit coupling, zero-point energy or entropy. The periodic cell has 198 sites and one guest for every 1.08 nm² of the interface, 8.5 Å from its images. Its size is fixed, and its second interface, whose atoms are held, is 13.0 Å away across the CuAl2. The learned potential PET-MAD proposed forms at the interface from 45 starts. r²SCAN relaxed 7 of those forms, mostly the likeliest to be lowest. The perfect crystal, in a cell of 96 sites, was searched likewise. Throughout, the perfect crystal included, the guest replaces one Cu atom. It may prefer another sort of site, which isn't compared here. A guest beside a vacancy wasn't tried, and a large one may lie lower there. Nor was it tried on the sites of the TaN or inside that, where it may lie lower. Relaxations ran to 0.015 eV/Å, looser than the program's default, on 4 k-points with a Gaussian smearing of 0.25 eV. Each energy is a single point on 22 k-points, at a smearing of 0.15 eV, with a search for lower electronic states, extrapolated to no smearing. In those the program solves a few k-points and interpolates to the rest, which isn't its default, and the search's trials take a coarser mesh. The other cells' meshes are about as dense. The other methods are such single points on r²SCAN's lowest structures, scaled to their own volume of CuAl2: PBEsol (480 eV, lengths × 1.0011) and RPBE (480 eV, lengths × 1.0199). Neighbours are an element's atoms up to 1.25 times as far as its nearest. A Bader charge is left out where the program warned that the basins are ill-defined. A segregation energy is a form's energy less that of the guest's lowest form in the perfect crystal, so a negative one means that the interface binds it. Whether the guest would dissolve or precipitate isn't tested.", "known_errors": "In our tests on 6 cases at interfaces, twice the area moved the lowest segregation energy by 0.04 eV on average (8% of the mean size, and at most 0.11 eV), and the change in the work of separation by 0.07 eV on average (8% of the mean size, and at most 0.18 eV). Harder searches on other potentials found a form over 0.05 eV lower, in the bulk or at the interface, in none of 20 random cases, and on the faces in 4 of 20. None of those tests had a compound wire or SiO2. ", "lab_check": "Too few measurements could be compared to pass or fail our segregation energies at interfaces. Against the only one, a loosely measured enthalpy at Al's interface with Al₂O₃, r²SCAN bound the guest too weakly, by 57% of the measured size.", "clean_interface": {"method": "r²SCAN", "surface_cells_of_wire_and_partner": [3, 15], "angle_between_their_shortest_lattice_vectors_deg": 15.0, "wire_strain_percent": 0, "partner_principal_strains_percent": [0.1, -3.7], "wire_thickness_A": 13.0, "partner_thickness_A": 11.0, "wire_atoms_in_a_full_layer": 18, "wire_atoms_added_at_the_interface": 3, "wires_outer_layers": [{"atoms": 15, "spacing_from_the_partners_first_layer_A": 2.29}], "pairs_across_the_interface": {"Al-N": {"shortest_A": 3.72}, "Al-Ta": {"shortest_A": 2.7, "within_3.49_A": {"pairs_per_nm2": 38.9, "mean_A": 2.84}}, "Cu-N": {"shortest_A": 3.61}, "Cu-Ta": {"shortest_A": 2.63, "within_3.62_A": {"pairs_per_nm2": 2.8, "mean_A": 2.74}}}, "work_of_separation_J_m2": 3.94, "parted_face": "The faces keep the interface's own arrangement or number of atoms, so they aren't both perfect.", "work_of_adhesion_against_a_perfect_face_J_m2": 3.65, "work_of_parting_one_layer_within_the_wire_J_m2": 2.19, "found_by": "learned potentials' searches over translations and the number of the wire's formula units, with the lowest forms relaxed in r²SCAN. The orientation and termination were chosen, and the interface was kept sharp."}, "doubts": ["Some of these results are doubtful; see the notes after them."], "in_the_perfect_crystal": [{"form": "off its site, with one Cu site left empty 2.8 Å away", "r²SCAN": {"site_without_the_guest": {"neighbours": "2 Cu at a mean 2.40 Å and 8 Al at a mean 2.56 Å", "Voronoi_volume_A3": 12.1}, "guest_off_that_site_A": 2.8, "guest_to_neighbours_A": {"Al": [2.24, 2.24, 2.31, 2.31]}, "guest_Voronoi_volume_A3": 15.3, "largest_move_of_the_host_A": 0.62}}], "at_the_interface": [{"form": "in place of Cu, 1.0 Å from the plane (the roomiest site)", "such_places_per_nm2": 0.93, "r²SCAN": {"site_without_the_guest": {"neighbours": "1 Cu at a mean 2.37 Å, 6 Al at a mean 2.76 Å and 3 Ta at a mean 2.74 Å", "Voronoi_volume_A3": 14.9}, "guest_off_that_site_A": 0.38, "guest_to_neighbours_A": {"Cu": [2.36], "Ta": [2.47, 2.47, 2.48], "Al": [2.79, 2.88, 2.98, 3.06, 3.11, 3.14]}, "guest_Voronoi_volume_A3": 15.8, "largest_move_of_the_host_A": 0.31, "segregation_energy_eV": -1.71}}, {"form": "in place of Cu, 3.2 Å from the plane", "such_places_per_nm2": 0.93, "r²SCAN": {"site_without_the_guest": {"neighbours": "6 Al at a mean 2.46 Å and 2 Cu at a mean 2.59 Å", "Voronoi_volume_A3": 13.6}, "guest_off_that_site_A": 1.4, "guest_to_neighbours_A": {"Al": [2.23, 2.28, 2.28, 2.39]}, "guest_Voronoi_volume_A3": 16.3, "largest_move_of_the_host_A": 1.1, "guest_Bader_charge_e": -1.86, "segregation_energy_eV": -1.45}}, {"form": "in place of Cu, 2.2 Å from the plane", "such_places_per_nm2": 0.93, "r²SCAN": {"site_without_the_guest": {"neighbours": "3 Cu at a mean 2.44 Å and 7 Al at a mean 2.65 Å", "Voronoi_volume_A3": 13.2}, "guest_off_that_site_A": 1.17, "guest_to_neighbours_A": {"Cu": [2.21], "Al": [2.24, 2.32, 2.39]}, "guest_Voronoi_volume_A3": 16.2, "largest_move_of_the_host_A": 0.62, "segregation_energy_eV": -1.26}}, {"form": "in place of Cu, 2.1 Å from the plane", "such_places_per_nm2": 0.93, "r²SCAN": {"site_without_the_guest": {"neighbours": "7 Al at a mean 2.49 Å and 1 Cu at a mean 2.41 Å", "Voronoi_volume_A3": 13.0}, "guest_off_that_site_A": 0.97, "guest_to_neighbours_A": {"Al": [2.27, 2.28, 2.33, 2.38]}, "guest_Voronoi_volume_A3": 16.2, "largest_move_of_the_host_A": 0.61, "segregation_energy_eV": -1.19}}, {"form": "off its site, 2.3 Å from the plane, with one Cu site left empty 2.5 Å away", "such_places_per_nm2": 0.93, "r²SCAN": {"site_without_the_guest": {"neighbours": "7 Al at a mean 2.48 Å and 1 Cu at a mean 2.40 Å", "Voronoi_volume_A3": 12.8}, "guest_off_that_site_A": 2.49, "guest_to_neighbours_A": {"Al": [2.27, 2.33, 2.35, 2.45]}, "guest_Voronoi_volume_A3": 16.5, "largest_move_of_the_host_A": 3.09, "segregation_energy_eV": -1.15}}, {"form": "off its site, 3.1 Å from the plane, with one Cu site (the tightest) left empty 2.2 Å away", "such_places_per_nm2": 0.93, "r²SCAN": {"site_without_the_guest": {"neighbours": "1 Cu at a mean 2.33 Å and 7 Al at a mean 2.46 Å", "Voronoi_volume_A3": 12.6}, "guest_off_that_site_A": 2.17, "guest_to_neighbours_A": {"Al": [2.23, 2.28, 2.39, 2.39], "Cu": [3.01, 3.06, 3.07, 3.52]}, "guest_Voronoi_volume_A3": 15.4, "largest_move_of_the_host_A": 0.65, "guest_Bader_charge_e": -1.93, "segregation_energy_eV": -1.0}}], "lowest_form": {"segregation_energy_eV": {"r²SCAN": -1.71, "PBEsol": -1.95, "RPBE": -1.48}, "agreement": "The methods agree on the sign. In r²SCAN, PBEsol and RPBE the interface binds the guest. They span 0.47 eV, or 24% of the largest."}, "cohesion": {"method": "The cell is parted between its two materials by 13 Å of vacuum, with a dipole correction, and relaxed. The change in the work of separation is the guest's energy on the faces less that in its lowest form at the interface (Rice and Wang's measure), so a positive one strengthens it and a negative one embrittles it. This is ideal brittle parting, with no plasticity, and it matters only as far as the guest gathers there. r²SCAN relaxed 5 of the potential's forms on the faces. The two materials stay joined at the cell's second interface.", "lab_check": "This sort missed its lab check, of the sign of a guest's effect on adhesion. With the guest in the lowest form that counted on either face, r²SCAN (in some cases r²SCAN+rVV10) had the right sign in 12 of 13 cases where it lowers a measured adhesion, and in 6 of 11 where it raises one (3 of 11 before we found values on oxides' faces unsound, and stopped counting them). With the guest kept on the wire's face those were 9 of 13 and 9 of 11. Most of the measurements are loose, and a bare face can be far more reactive than a real one.", "doubts": ["Some of these results are doubtful; see the notes after them."], "with_the_guest_on_the_face_of_the_wire": {"form": "in the outermost plane of the face of CuAl2, with one Cu site left empty 2.7 Å away", "r²SCAN": {"site_without_the_guest": {"neighbours": "8 Al at a mean 2.61 Å and 1 Cu at a mean 2.51 Å", "Voronoi_volume_A3": 14.4}, "guest_off_that_site_A": 2.74, "guest_to_neighbours_A": {"Al": [2.31, 2.32, 2.37]}, "largest_move_of_the_host_A": 0.27, "change_in_work_function_eV": 0.08, "segregation_energy_eV": -2.58}, "change_in_work_of_separation_eV_per_guest": {"r²SCAN": -0.87, "PBEsol": -0.52, "RPBE": -0.86}, "at_this_coverage": {"r²SCAN": {"J_m2": -0.13, "percent_of_the_clean_work": -3.3}}, "agreement": "The methods agree on the sign. In r²SCAN, PBEsol and RPBE it lowers the work of this parting, which may not be the easiest. They span 0.35 eV, or 40% of the largest."}, "with_the_guest_on_the_face_of_the_other_material": "No form there counted, so there's no value, though that parting may be the easier one.", "notes_on_the_results": {"doubts": ["A form on the faces that relaxed about 2.7 eV lower isn't counted, since in it the guest or a host's atom moved to the other element's site.", "In r²SCAN, on the faces, the cell without the guest is magnetic, which may be an artefact.", "The clean CuAl2 parts more easily within itself, so this isn't where the joint would break, and its own atoms may also gain by staying on the other face.", "So its faces are metastable, and the value of a guest that disturbs them is unsure by up to about 0.5 eV."]}}, "structure": {"about": "The lowest form at the interface, relaxed in r²SCAN, in Å, from the guest outwards. The interface is normal to z.", "cell": [[6.001, 6.001, 0.0], [-12.001, 6.001, 0.0], [-0.606, -0.121, 23.986]], "atoms": "S 0.00 0.00 0.00; Cu 0.26 -1.07 -2.09; Ta -1.21 1.17 1.82; Ta 1.62 0.36 1.83; Ta -0.38 -1.65 1.82; Al 1.92 1.97 -0.45; Al -1.93 -2.06 -0.55; Al 2.85 -0.74 -0.44; Al -2.92 0.78 -0.46; Al 0.92 -2.93 -0.51; Al -0.85 2.96 -0.59; N -0.01 -0.03 3.28; Al -0.35 1.30 -3.43; Ta 0.79 3.16 1.82; Ta -3.18 -0.85 1.81; Ta 2.42 -2.44 1.85; Cu -2.37 2.14 -2.29; Al 2.43 0.15 -3.20; Cu 2.60 -2.23 -2.25; Al -1.73 -1.73 -3.44; N 2.00 1.97 3.29; N -2.00 -2.03 3.28; N -0.82 2.77 3.29; N -2.81 0.77 3.28; N 2.80 -0.83 3.29; N 0.80 -2.83 3.29; Cu 0.42 -0.81 -4.51; Cu 3.50 2.18 -2.18; Ta 3.62 2.36 1.83; Ta -2.02 3.96 1.79; Ta 4.42 -0.43 1.82; Al 1.46 3.35 -3.11; Ta 0.41 -4.44 1.81; Ta -4.02 1.96 1.80; Al -4.65 -1.35 -0.39; Al -3.61 0.22 -3.24; Al 0.94 -3.12 -3.61; Ta 1.60 0.37 4.73; Ta -0.40 -1.63 4.72; Ta -1.21 1.17 4.73; Al 4.89 1.10 -0.47; Al -3.64 3.52 -0.56; Al 3.63 -3.65 -0.45; Al -1.55 4.20 -3.37; Cu -2.47 2.18 -4.63; Al 5.47 -1.68 -0.40; Ta 0.79 3.16 4.73; Ta -3.20 -0.84 4.73; Ta 2.40 -2.44 4.73; Al -5.64 1.49 -0.51; N 4.80 1.17 3.29; N -4.80 -1.24 3.29; Al -1.55 0.15 -5.77; Al 4.75 -1.89 -3.18; N -3.61 3.56 3.29; Al 1.42 1.18 -5.77; Cu 3.41 2.13 -4.56; N 3.60 -3.64 3.30; N -0.01 -0.03 6.17; Cu -5.85 -0.54 -2.16; Ta -6.00 -0.05 1.85; Al 5.32 0.91 -3.21; Al -4.42 3.12 -3.37; Ta 3.60 2.37 4.73; Ta 5.21 -3.25 1.82; Al 2.49 -1.75 -5.64; Ta 3.21 -5.25 1.83; Ta 4.40 -0.44 4.73; Ta -2.01 3.96 4.73; Al -0.55 -2.87 -5.80; Ta 0.40 -4.44 4.72; Ta -4.01 1.96 4.73; Al -0.42 3.11 -5.79; Cu 3.38 -3.72 -4.29; N 5.59 -1.64 3.29; N -5.61 1.56 3.30; N 1.99 1.97 6.18; N -2.01 -2.03 6.18; N 2.80 -0.83 6.17; N -0.81 2.77 6.19; N 0.79 -2.83 6.17; N -2.81 0.76 6.19; Al -3.54 -1.81 -5.70; Cu 0.53 -0.78 -6.99; Al 4.39 0.08 -5.69; Cu 6.79 -0.94 -2.16; Cu -5.56 -0.80 -4.56; Al -4.61 1.28 -5.67; Al -6.49 1.37 -3.41; Ta 7.20 -1.24 1.83; Al 1.42 -4.76 -5.75; Ta -6.00 -0.04 4.74; Al -7.64 -0.42 -0.47; Al 7.65 0.42 -0.45; Ta 5.20 -3.24 4.74; Cu -2.46 2.25 -6.99; Ta 3.20 -5.24 4.73; Ta 1.59 0.37 7.61; Ta -0.41 -1.64 7.63; Ta -1.21 1.17 7.65; Al -3.41 4.27 -5.67; N 4.80 1.17 6.17; N -4.81 -1.24 6.19; Cu 6.53 -0.83 -4.54; N -3.61 3.56 6.18; N 3.60 -3.64 6.18; Cu 3.42 2.10 -6.97; N 7.60 0.37 3.29; Al -1.63 -1.71 -7.95; N -7.61 -0.44 3.29; Ta 0.79 3.17 7.66; Ta -3.21 -0.84 7.66; Ta 2.40 -2.44 7.62; Al -0.52 1.15 -8.27; Al 5.45 -2.82 -5.70; N 5.60 -1.64 6.18; N -5.61 1.56 6.19; Cu 3.45 -3.78 -6.83; Al -3.48 0.14 -7.90; Al 1.47 -2.85 -8.03; Ta 7.20 -1.24 4.73; Ta 3.60 2.37 7.63; Ta 4.40 -0.44 7.62; Ta 0.40 -4.44 7.62; Ta -2.00 3.96 7.64; Ta -4.01 1.96 7.65; Cu -5.58 -0.85 -6.96; Al 1.50 3.20 -8.27; Al 2.34 0.30 -8.75; N -0.01 -0.04 9.07; Al 8.56 0.22 -3.29; Al 4.31 -1.65 -8.07; Cu 0.24 -1.14 -9.35; Al -7.62 0.22 -5.60; N 2.79 -0.83 9.02; N 2.00 1.97 9.07; Cu 6.48 -0.80 -6.90; N 0.79 -2.84 9.05; N -2.01 -2.03 9.08; N -2.80 0.76 9.11; N -0.82 2.78 9.12; Al -4.52 3.18 -7.94; Ta -6.00 -0.04 7.65; Al -1.29 3.94 -8.85; Ta 3.20 -5.24 7.63; N 7.59 0.37 6.18; Ta 5.20 -3.24 7.65; N -7.61 -0.44 6.19; Al 5.53 1.21 -8.03; Cu -2.81 1.97 -9.33; Al -6.49 1.26 -7.89; N 4.80 1.17 9.05; Cu 3.78 2.42 -9.33; N -4.80 -1.24 9.11; N -3.61 3.56 9.07; N 3.60 -3.63 9.09; Ta 7.20 -1.24 7.63; Ta 1.62 0.34 10.47; Cu 3.42 -3.98 -9.22; Ta -0.39 -1.67 10.51; Ta -1.18 1.13 10.59; Cu -5.34 -0.50 -9.31; N 5.59 -1.64 9.09; N -5.61 1.57 9.10; Al -1.46 0.26 -10.87; Ta 2.37 -2.41 10.49; Al 0.70 1.99 -10.86; Ta 0.83 3.14 10.59; Ta -3.18 -0.86 10.64; Ta 3.63 2.35 10.51; Ta 4.37 -0.41 10.49; Al -1.06 -2.28 -11.11; Cu 1.17 -0.33 -11.33; Al 1.59 -2.82 -10.97; Ta -3.97 1.96 10.54; Cu 6.74 -0.70 -9.24; Ta -2.03 3.99 10.55; Ta 0.39 -4.43 10.57; Al -3.58 -1.86 -10.87; Cu -1.63 2.63 -11.25; Al 3.64 -0.96 -11.07; N 7.58 0.38 9.06; Cu 3.03 1.52 -11.33; N -7.61 -0.43 9.07; Al 8.79 -0.05 -7.95; Al -4.21 0.88 -11.07; Al 5.83 -3.14 -9.95; Cu 0.06 4.32 -11.24; Ta -6.00 -0.07 10.54; Ta 3.19 -5.24 10.51; Al -3.76 3.64 -11.04; Ta 5.22 -3.26 10.63; Al 5.51 1.10 -10.97; Cu 3.91 -3.44 -11.43; Ta 7.20 -1.23 10.51; Cu 6.13 -1.23 -11.43; Al -6.95 0.45 -11.05; Al 8.22 0.48 -11.08"}, "notes_on_the_results": {"doubts": ["The clean interface is only metastable. "]}, "run_times": ["relaxations with the learned potential PET-MAD, which propose the guest's sites, 3 runs (96 to 198 atoms): 96 to 1,567 s each on 16 vCPUs (AMD EPYC, Intel Xeon).", "r²SCAN relaxation, 7 runs (96 atoms): 94 to 540 s each on 8 vCPUs (AMD EPYC, Intel Xeon).", "r²SCAN single point, with a search for lower electronic states, in the DFT code, 2 runs (96 atoms): 273 to 359 s each on 8 vCPUs (AMD EPYC).", "PBEsol stresses of the perfect crystal, for its lattice, in the DFT code (6 atoms): 51 s on 16 vCPUs (AMD EPYC).", "PBEsol single point, with a search for lower electronic states, in the DFT code, 2 runs (96 atoms): 176 to 186 s each on 8 vCPUs (AMD EPYC, Intel Xeon).", "RPBE stresses of the perfect crystal, for its lattice, in the DFT code (6 atoms): 49 s on 16 vCPUs (AMD EPYC).", "RPBE single point, with a search for lower electronic states, in the DFT code, 2 runs (96 atoms): 177 to 235 s each on 8 vCPUs (AMD EPYC).", "r²SCAN relaxation, 14 runs (198 atoms): 408 to 1,698 s each on 16 vCPUs (AMD EPYC, Intel Xeon).", "r²SCAN single point, with a search for lower electronic states, in the DFT code, 4 runs (198 atoms): 1,368 to 2,486 s each on 16 vCPUs (AMD EPYC, Intel Xeon).", "r²SCAN single point, with a search for lower electronic states, in the DFT code, in which at least one calculation stopped for want of memory, 3 runs: 194 to 1,274 s each on 16 vCPUs (AMD EPYC, Intel Xeon).", "r²SCAN single point, with a search for lower electronic states, in the DFT code, 3 runs (198 atoms): 684 to 1,474 s each on 32 vCPUs (AMD EPYC, Intel Xeon).", "PBEsol single point, with a search for lower electronic states, in the DFT code (198 atoms): 2,390 s on 16 vCPUs (Intel Xeon).", "PBEsol single point, with a search for lower electronic states, in the DFT code, 2 runs (198 atoms): 38 to 74 s each on one H200.", "RPBE single point, with a search for lower electronic states, in the DFT code (198 atoms): 1,213 s on 16 vCPUs (Intel Xeon).", "RPBE single point, with a search for lower electronic states, in the DFT code, 2 runs (198 atoms): 30 to 178 s each on one H200.", "r²SCAN relaxation (198 atoms): 26 s on one H200.", "r²SCAN relaxation, 10 runs (198 atoms): 24 to 90 s each on one H100.", "r²SCAN single point, with a search for lower electronic states, in the DFT code (198 atoms): 482 s on one H200.", "r²SCAN single point, with a search for lower electronic states, in the DFT code (198 atoms): 386 s on one H100.", "PBEsol single point, with a search for lower electronic states, in the DFT code (198 atoms): 79 s on one H100.", "RPBE single point, with a search for lower electronic states, in the DFT code (198 atoms): 217 s on one H100."]}